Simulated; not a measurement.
{"material": "GaN with Sc on 20.8% of the cation sites, stress-free", "wanted": "its permittivity, stiffness and piezoelectric constants", "series": ["GaN with n Sc on cation sites, in a cell of 48 formula units, stress-free: the number n changes"], "method": "Plane-wave PAW DFT in our DFT code, at 0 K, in a neutral periodic cell of 48 formula units, Ga38Sc10N48, with a smooth cutoff centred at 570 eV (510 in HSE06). Structures were searched with the learned potential PET-MAD, and relaxed on the forces of r²SCAN+rVV10. The cations are in one fixed quasi-random arrangement. The cell's a and c are relaxed, and it keeps its hexagonal shape. Values in r²SCAN, PBEsol, LDA and HSE06 are each relaxed again in that functional, on its own lattice. Gaps are between the last filled and the first empty level on four k-points that include Γ, after a search for lower electronic states. Optical permittivities and Born charges are by perturbation theory, on k-points that our DFT code refines. The ions' harmonic response, the stiffness and the Berry phases are by finite differences on a shifted 2×2×2 k-mesh, and in HSE06 on those four points.", "definitions": "Permittivities are relative and at fixed strain, stiffnesses are at fixed field, and piezoelectric constants are the proper ones. All are those of one domain, with no part from moving walls, hopping defects or a change of phase. Axis 3 is c, from a cation to the anion that it bonds along c, and the tensors are averaged about it. d33f = e33/C33 and e31f = e31 − e33·C13/C33 are a clamped film's, kt² = e33²/(e33² + ε₀·ε33·C33), and the sound speed is the longitudinal one at open circuit. The effective polar frequency is that at which one vibration with all the Born charges' strength would give the ions' part of the permittivity. The shifts are means along axis 3, for a field or a strain along it, and linearity is tested only there. Coordinations are Hoppe's effective ones.", "known_errors": ["Mean errors of r²SCAN+rVV10 against measurements at room temperature, with marks that were set beforehand: undoped wurtzites' stiffness, 5% on 15 values (mark 10%); undoped wurtzites' piezoelectric constants, 17% on 6 values (mark 20%); undoped wurtzites' static permittivity, 8% on 5 values (mark 15%); d33 in wurtzite alloys other than AlScN, 57% on 4 values (mark 30%), which misses; their gain in d33, 37% on 6 changes with doping (mark 50%); wurtzites' optical permittivity, 12% on 11 values (mark 10%) and 37% on 5 changes with doping (mark 50%), which misses.", "For GaN alone, the sizes were off by these amounts: static permittivity +0 to +1% (2 values); stiffness −2 to +5% (5 values); optical permittivity +1% (1 value).", "Most alloys' measured values are films' or resonators', and laboratories differ by up to about half, so that error may not all be the method's. Strained films, GaN's piezoelectric constants and hosts other than AlN, GaN and ZnO weren't checked against measurements.", "Against denser k-meshes, in three alloys, the semilocal permittivities, stiffnesses and e33 moved by 0.2% at most, and the shears' e by under 2%.", "In 8 polar cells VASP, along our DFT code's patterns of shifts, differed on average by 12.6% in the ions' part of ε33, 1.2% in e33 and 0.3% in C33.", "In 12 nitride alloys, the standard deviation between two or three quasi-random arrangements was 0 to 8% in e33, 1 to 12% in d33f and 0 to 5% in ε33."], "phases": {"wurtzite": {"static_permittivity_33": {"r²SCAN+rVV10": 12.03, "r²SCAN": 12.1, "PBEsol": 12.71, "LDA": 12.31, "HSE06": 11.69}, "static_permittivity_11": {"r²SCAN+rVV10": 10.26, "r²SCAN": 10.34, "PBEsol": 10.85, "LDA": 10.52, "HSE06": 9.94}, "optical_permittivity_33": {"r²SCAN+rVV10": 5.78, "r²SCAN": 5.76, "PBEsol": 6.28, "LDA": 6.15, "HSE06": 5.4}, "optical_permittivity_11": {"r²SCAN+rVV10": 5.64, "r²SCAN": 5.62, "PBEsol": 6.11, "LDA": 5.99, "HSE06": 5.28}, "e33_C_per_m2": {"r²SCAN+rVV10": 1.32, "r²SCAN": 1.24, "PBEsol": 1.28, "LDA": 1.37, "HSE06": 1.27}, "e31_C_per_m2": {"r²SCAN+rVV10": -0.5, "r²SCAN": -0.47, "PBEsol": -0.49, "LDA": -0.53, "HSE06": -0.47}, "e15_C_per_m2": {"r²SCAN+rVV10": -0.29, "r²SCAN": -0.27, "PBEsol": -0.28, "LDA": -0.31, "HSE06": -0.27}, "d33_pm_per_V": {"r²SCAN+rVV10": 6.9, "r²SCAN": 6.3, "PBEsol": 7.0, "LDA": 7.2, "HSE06": 6.4}, "d31_pm_per_V": {"r²SCAN+rVV10": -2.9, "r²SCAN": -2.7, "PBEsol": -3.0, "LDA": -3.1, "HSE06": -2.7}, "d15_pm_per_V": {"r²SCAN+rVV10": -3.6, "r²SCAN": -3.2, "PBEsol": -3.7, "LDA": -3.9, "HSE06": -3.2}, "d33f_pm_per_V": {"r²SCAN+rVV10": 4.51, "r²SCAN": 4.25, "PBEsol": 4.6, "LDA": 4.65, "HSE06": 4.3}, "e31f_C_per_m2": {"r²SCAN+rVV10": -1.04, "r²SCAN": -0.95, "PBEsol": -1.0, "LDA": -1.09, "HSE06": -0.97}, "thickness_coupling_kt2_percent": {"r²SCAN+rVV10": 5.3, "r²SCAN": 4.7, "PBEsol": 5.0, "LDA": 5.5, "HSE06": 5.0}, "C33_GPa": {"r²SCAN+rVV10": 293, "r²SCAN": 292, "PBEsol": 278, "LDA": 294, "HSE06": 296}, "C11_GPa": {"r²SCAN+rVV10": 310, "r²SCAN": 308, "PBEsol": 294, "LDA": 311, "HSE06": 315}, "C12_GPa": {"r²SCAN+rVV10": 140, "r²SCAN": 136, "PBEsol": 133, "LDA": 144, "HSE06": 137}, "C13_GPa": {"r²SCAN+rVV10": 118, "r²SCAN": 114, "PBEsol": 113, "LDA": 122, "HSE06": 115}, "C44_GPa": {"r²SCAN+rVV10": 82, "r²SCAN": 82, "PBEsol": 76, "LDA": 80, "HSE06": 86}, "sound_speed_along_c_km_per_s": {"r²SCAN+rVV10": 7.51, "r²SCAN": 7.5, "PBEsol": 7.31, "LDA": 7.43, "HSE06": 7.55}, "gap_eV": {"r²SCAN+rVV10": 2.8, "r²SCAN": 2.8, "PBEsol": 2.35, "LDA": 2.57, "HSE06": 3.59}, "lattice_constants_A": {"r²SCAN+rVV10": [3.25, 5.198], "r²SCAN": [3.256, 5.211], "PBEsol": [3.252, 5.204], "LDA": [3.222, 5.157], "HSE06": [3.257, 5.205]}, "what_explains_them_in_r²SCAN+rVV10": {"c_over_a": 1.6, "mean_u": 0.3817, "least_and_most_buckling_of_a_column_A": [0.48, 0.66], "volume_per_cation_site_A3": 23.77, "density_g_per_cm3": 5.488, "by_element": {"Ga": {"coordination": 4.0, "bond_A": 1.953, "bader_charge_e": 1.65, "born_charge_11_33_e": [2.68, 2.78], "shift_against_N_pm_per_MV_per_cm": 0.25, "shift_against_N_pm_per_percent_of_strain": 0.84}, "Sc": {"coordination": 4.0, "bond_A": 2.073, "bader_charge_e": 1.9, "born_charge_11_33_e": [3.02, 3.29], "shift_against_N_pm_per_MV_per_cm": 0.38, "shift_against_N_pm_per_percent_of_strain": 2.17}, "N": {"coordination": 3.9, "bond_A": 1.972, "bader_charge_e": -1.7, "born_charge_11_33_e": [-2.75, -2.89]}}, "largest_shear_stress_that_the_held_shape_leaves_GPa": 0.2, "effective_polar_frequency_11_33_per_cm": [545, 493], "ions'_part_of_the_permittivity_33": {"linear": 6.25, "between fields of ±1 MV/cm": 6.25}, "with_the_ions_clamped": {"e33_C_per_m2": -0.89, "C33_GPa": 395}, "ions'_part_of_e33_C_per_m2": {"linear": 2.21, "between strains of ±0.5%": 2.21}}}}, "changes": {"from": "GaN, stress-free", "the wurtzite phase's static permittivity along c": {"r²SCAN+rVV10": 1.49, "r²SCAN": 1.47, "PBEsol": 1.52, "LDA": 1.61, "HSE06": 1.41, "methods_agree_on_the_sign": "yes"}, "the wurtzite phase's e33, in C/m²": {"r²SCAN+rVV10": 0.53, "r²SCAN": 0.51, "PBEsol": 0.53, "LDA": 0.56, "HSE06": 0.5, "methods_agree_on_the_sign": "yes"}, "the wurtzite phase's d33 with its plane clamped, in pm/V": {"r²SCAN+rVV10": 2.55, "r²SCAN": 2.43, "PBEsol": 2.64, "LDA": 2.67, "HSE06": 2.38, "methods_agree_on_the_sign": "yes"}, "the wurtzite phase's thickness coupling kt², in %": {"r²SCAN+rVV10": 3.7, "r²SCAN": 3.3, "PBEsol": 3.5, "LDA": 3.8, "HSE06": 3.4, "methods_agree_on_the_sign": "yes"}, "the wurtzite phase's C33, in GPa": {"r²SCAN+rVV10": -111, "r²SCAN": -107, "PBEsol": -104, "LDA": -115, "HSE06": -105, "methods_agree_on_the_sign": "yes"}}, "r²SCAN+rVV10_structure_of_the_wurtzite_phase": {"cell_A": [[9.75, 0.0, 0.0], [0.0, 11.258, 0.0], [0.0, 0.0, 10.397]], "fractional_positions": {"Ga": "0.9994 0.9997 0.0000; 0.1623 0.2506 0.9999; 0.9996 0.1641 0.2509; 0.1627 0.4123 0.2494; 0.9956 0.0005 0.5013; 0.1606 0.2507 0.5014; 0.9988 0.1671 0.7508; 0.1634 0.4142 0.7515; 0.0027 0.5011 0.9990; 0.1581 0.7504 0.0011; 0.0012 0.6696 0.2512; 0.1598 0.9192 0.2526; 0.9963 0.4990 0.5029; 0.1600 0.7521 0.5003; 0.9978 0.6663 0.7492; 0.1597 0.9179 0.7497; 0.3309 0.1709 0.2544; 0.5028 0.4101 0.2554; 0.5039 0.2468 0.5012; 0.3292 0.1642 0.7488; 0.3310 0.4980 0.0062; 0.5018 0.7495 0.9986; 0.5034 0.9212 0.2548; 0.5055 0.7509 0.5028; 0.5025 0.9170 0.7476; 0.8366 0.2488 0.9992; 0.6688 0.1629 0.2552; 0.6724 0.9983 0.5024; 0.8343 0.2499 0.5027; 0.6711 0.1647 0.7477; 0.8371 0.4173 0.7529; 0.6666 0.5019 0.9982; 0.8401 0.7494 0.9993; 0.8368 0.9181 0.2524; 0.6742 0.5010 0.5042; 0.8346 0.7498 0.5022; 0.6732 0.6701 0.7515; 0.8380 0.9153 0.7491", "Sc": "0.3284 0.9973 0.0006; 0.5002 0.2545 0.9990; 0.3319 0.0001 0.4932; 0.5015 0.4162 0.7412; 0.3303 0.6711 0.2395; 0.3288 0.4991 0.4887; 0.3298 0.6694 0.7514; 0.6721 0.9974 0.9964; 0.8358 0.4140 0.2456; 0.6684 0.6699 0.2464", "N": "0.9992 0.0022 0.1886; 0.1633 0.2479 0.1887; 0.9977 0.1649 0.4399; 0.1509 0.4112 0.4361; 0.9981 0.0036 0.6889; 0.1636 0.2491 0.6899; 0.9999 0.1658 0.9390; 0.1660 0.4161 0.9408; 0.0098 0.5070 0.1857; 0.1552 0.7592 0.1874; 0.9981 0.6641 0.4402; 0.1528 0.9142 0.4388; 0.0007 0.4998 0.6918; 0.1549 0.7556 0.6875; 0.9999 0.6632 0.9369; 0.1557 0.9114 0.9368; 0.3316 0.0025 0.2060; 0.5020 0.2452 0.1996; 0.3309 0.1791 0.4414; 0.5132 0.4126 0.4461; 0.3305 0.9970 0.6959; 0.5005 0.2370 0.6897; 0.3241 0.1708 0.9362; 0.4983 0.4289 0.9396; 0.3338 0.4873 0.1983; 0.5012 0.7633 0.1843; 0.3327 0.6790 0.4426; 0.5122 0.9138 0.4420; 0.3224 0.4973 0.6867; 0.5098 0.7525 0.6904; 0.3292 0.6658 0.9567; 0.4995 0.9095 0.9337; 0.6693 0.9998 0.1970; 0.8336 0.2389 0.1870; 0.6703 0.1641 0.4440; 0.8339 0.4151 0.4456; 0.6713 0.9985 0.6922; 0.8347 0.2517 0.6909; 0.6749 0.1713 0.9338; 0.8354 0.4169 0.9438; 0.6582 0.4955 0.1854; 0.8436 0.7560 0.1866; 0.6694 0.6655 0.4462; 0.8347 0.9148 0.4411; 0.6794 0.5063 0.6918; 0.8362 0.7514 0.6899; 0.6709 0.6682 0.9425; 0.8447 0.9104 0.9355"}}, "run_times": ["one phase's search with PET-MAD, and its r²SCAN+rVV10 relaxations in our DFT code (96 atoms): 114 s on 4 vCPUs (AMD EPYC).", "one phase's search with PET-MAD, and its r²SCAN+rVV10 relaxations in our DFT code (96 atoms): 144 s on 8 vCPUs (AMD EPYC).", "r²SCAN+rVV10 relaxations and responses to fields and strains, for 1 phase, in our DFT code (96 atoms): 131 s on one H200.", "the phases relaxed again in r²SCAN, in our DFT code, with steps from PET-MAD (96 atoms): 125 s on 4 vCPUs (AMD EPYC).", "r²SCAN relaxations and responses to fields and strains, for 1 phase, in our DFT code (96 atoms): 79 s on one H200.", "the phases relaxed again in PBEsol, in our DFT code, with steps from PET-MAD (96 atoms): 67 s on 4 vCPUs (AMD EPYC).", "PBEsol relaxations and responses to fields and strains, for 1 phase, in our DFT code (96 atoms): 73 s on one H200.", "the phases relaxed again in LDA, in our DFT code, with steps from PET-MAD (96 atoms): 89 s on 4 vCPUs (AMD EPYC).", "LDA relaxations and responses to fields and strains, for 1 phase, in our DFT code (96 atoms): 62 s on one H200.", "HSE06 relaxations and responses to fields and strains, for 1 phase, in our DFT code (96 atoms): 212 s on one H200."]}